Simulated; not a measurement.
{"step": "a step that breaks C14–H284 and Si18–H284 and forms C4–H284 and C14–Si18, which the search gave in place of C–H + H in a bond of the channel → bare C + H₂, in a cell of charge +1", "site": "a dangling bond on C, backed by three Si", "place": "0.8 Å into the 4H-SiC from interface 2, the C face, (000-1), of 4H-SiC under SiO₂", "stack": "SiO₂ on the polar faces of 4H-SiC", "model": "The clean cell has 282 atoms and is 11.1 × 11.1 Å in the plane. It repeats 15 Å of 4H-SiC and 11 Å of amorphous SiO₂, with no vacuum. In the plane the 4H-SiC has r²SCAN's lattice constant (a = 3.078 Å). The film is one small, fully bonded network of about 2.2 g/cm³, which stands in for the glass. Interface 1 has 11 Si–O bonds to the film, with one C adatom on three Si. Interface 2 has eight C–Si and three C–O bonds to the film. The cell is one of 48 networks that were annealed by switching bonds under a model of springs, with eight H atoms on chosen sorts of site. The learned potential PET-MAD relaxed the lowest, and r²SCAN chose among eight for a low energy, a clean gap, a small field in the channel and a usual density. The cell was aged until 47 anneals and pushes with PET-MAD proposed nothing that r²SCAN put 0.01 eV lower. r²SCAN then relaxed its atoms and its period. A real interface has many local structures, and this is only one.", "method": "Plane-wave PAW DFT in our DFT code, with waves that fade out about a cutoff of 510 eV and end at 561, the one k-point (¼, ¼, ¼) and 0.01 eV of Gaussian smearing. A model of springs sketched routes for this step, with its possible partners and the sides from which they meet. PET-MAD and another learned potential followed those, and proposed 5 routes. The meta-GGA r²SCAN took a single point at each one's top, and relaxed the ends of each, with all atoms free in a fixed lattice. It ran a climbing-image nudged elastic band of five inner images on 1 of them. The screened hybrid HSE06 then relaxed that route's ends and band again. The values in the double range-separated hybrid HISS are single points on HSE06's structures. A charge's periodic images are removed by this study's own solution of Komsa and Pasquarello's model for layered dielectrics. A band edge is the bulk's in the same functional, lined up by the potential in its layer. Every functional's start, top and end were solved with a search for lower electronic states. This is one step at one site of one model, and another mechanism can be lower. The energies have no vibrations, tunnelling or temperature.", "known_errors": "Against 10 measured activation energies of H₂'s reaction with dangling bonds and of the H's loss, with zero-point terms, HSE06 was 0.35 eV off on average (16% of their size). That missed our marks, but beat predicting no change between like cases. The others' mean misses were: HISS 0.36 eV (17%), r²SCAN 0.39 eV (18%). At the Si and Ge of a channel, its barriers counted from H₂ in the gas were on average 0.33 eV too low (21%), and its energies to free an H atom 0.48 eV too high (18%). Some of the measured barriers count from H₂ dissolved in the oxide, which could move that first error by 0.1 eV (6%) either way. Those are all in Si, SiGe, SiC or SiO₂, and no other material's, passivant's or step's energy was checked. This stack's HSE06 barrier for holes from 4H-SiC into amorphous SiO₂, at its (0001) face, is 0.64 eV (23%) under the median of 4 laboratories' measurements, which span 1.1 eV. This stack's HSE06 barrier for electrons from the valence edge of 4H-SiC into amorphous SiO₂, at its (0001) face, is 0.72 eV (12%) under one laboratory's measurement. In 162 cases drawn at random, a wider search from another seed found a top over 0.1 eV lower in r²SCAN for 11, by up to 1.05 eV (65% of its barrier). In 124 cases, VASP's r²SCAN barrier on the same structures differed by 0.01 eV on average (0.9%). A site alone was relaxed once from the clean stack's structure, with no search for lower forms. ", "notes": ["The path was begun for the named step, so a more direct one between these ends can be much lower.", "In HSE06 and r²SCAN the step between the relaxed ends differs from its name, as C4–H283 is bonded at both ends and H283–H284 is parted at both ends.", "In r²SCAN another route's start, with the reactants placed otherwise, lies 0.35 eV under this one's, so the barrier from there is that much higher.", "In r²SCAN another route's end, with the products placed otherwise, lies 0.89 eV under this one's, so the barrier from there is that much higher."], "conventions": "The reaction energy is the end's less the start's. Each is this route's own local minimum, with the reactants or the products side by side, and their lowest form can lie well under it. Atoms keep their numbers in the clean stack, but for added ones and the site's own H, which follow those, and z runs across the layers. Each near atom is given in one periodic image, so a bond may cross the cell's edge. An IAO charge is an atom's charge in our DFT code's intrinsic atomic orbitals. This thin cell's gap is wider than the bulk's, so it can hold a carrier on atoms that it would leave in a thick layer.", "bonds_in_HSE06": {"broken": ["C14–H284", "Si18–H284"], "formed": ["C4–H284", "C14–Si18"]}, "barrier_eV": {"HSE06": 0.7, "HISS": 0.85, "r²SCAN": 0.65}, "reverse_barrier_eV": {"HSE06": 0.87, "HISS": 0.96, "r²SCAN": 0.85}, "reaction_energy_eV": {"HSE06": -0.17, "HISS": -0.11, "r²SCAN": -0.2}, "eV over the neutral dangling bond alone, H₂ in the gas and a hole at the valence edge of 4H-SiC": {"start": {"HSE06": -1.69, "HISS": -1.97, "r²SCAN": -1.14}, "top": {"HSE06": -0.99, "HISS": -1.12, "r²SCAN": -0.49}, "end": {"HSE06": -1.86, "HISS": -2.08, "r²SCAN": -1.34}}, "agreement_of_the_functionals": {"spread_of_the_barrier": "0.20 eV, or 29% of HSE06's barrier", "all_give_the_reaction_energy_one_sign": true}, "paths": {"HSE06": {"distance_along_it_angstrom": [0.0, 0.68, 1.22, 1.76, 2.31, 3.01, 3.53], "uncorrected_energy_eV": [0.0, 0.03, 0.08, 0.7, 0.13, -0.09, -0.17], "lengths_angstrom": {"C4–H284": [2.72, 2.31, 2.06, 1.48, 1.12, 1.12, 1.13], "C14–Si18": [2.38, 2.24, 2.06, 1.95, 1.88, 1.87, 1.86], "C14–H284": [1.13, 1.12, 1.13, 1.5, 2.06, 2.23, 2.37], "Si18–H284": [1.62, 1.63, 1.7, 1.61, 1.79, 1.99, 1.98], "H283–H284": [3.2, 2.74, 2.36, 1.89, 1.63, 1.49, 1.47]}}, "r²SCAN": {"distance_along_it_angstrom": [0.0, 0.56, 1.22, 1.73, 2.3, 2.83, 3.42], "uncorrected_energy_eV": [0.0, 0.03, 0.09, 0.65, 0.11, -0.06, -0.2], "lengths_angstrom": {"C4–H284": [2.7, 2.36, 2.04, 1.49, 1.12, 1.11, 1.13], "C14–Si18": [2.41, 2.32, 2.06, 1.95, 1.88, 1.87, 1.86], "C14–H284": [1.13, 1.13, 1.14, 1.51, 2.06, 2.17, 2.39], "Si18–H284": [1.6, 1.61, 1.69, 1.6, 1.79, 1.92, 2.03], "H283–H284": [3.17, 2.8, 2.33, 1.89, 1.62, 1.51, 1.47]}}}, "hydrogen's_vibrations_in_r²SCAN": {"moving_atoms_with_all_others_held": ["H284"], "harmonic_modes_per_cm": {"start": [539, 1565, 2634], "top": ["1274i", 1064, 1721], "end": [789, 1043, 2562]}, "zero_point_energy_to_add_eV": {"barrier": {"H": -0.121, "D": -0.086}, "reverse_barrier": {"H": -0.1, "D": -0.071}, "reaction_energy": {"H": -0.021, "D": -0.015}}}, "rates": {"about": "Estimates as (kT/h) exp(−barrier/kT), with any zero-point term above, and with no entropy or tunnelling. They are for atoms that already lie as at that end, so the supply of a reactant isn't in them. A barrier under 0.15 eV has none, nor has a path with no top between its ends, or an end that is held or that lies over a dip. The isotope ratio is from the harmonic partition functions of the modes above. An error of 0.1 eV is a factor of 18 at 125 °C, and of 6 at 400 °C.", "forward at 125 °C": {"log10_per_second": {"HSE06": 5.6, "HISS": 3.7, "r²SCAN": 6.2}, "spread_in_decades": 2.5, "rate_over_that_with_D_for_every_moving_H": 3.1}, "forward at 400 °C": {"log10_per_second": {"HSE06": 8.8, "HISS": 7.7, "r²SCAN": 9.2}, "spread_in_decades": 1.5, "rate_over_that_with_D_for_every_moving_H": 2.1}, "reverse at 125 °C": {"log10_per_second": {"HSE06": 3.2, "HISS": 2.0, "r²SCAN": 3.4}, "spread_in_decades": 1.4, "rate_over_that_with_D_for_every_moving_H": 2.5}, "reverse at 400 °C": {"log10_per_second": {"HSE06": 7.4, "HISS": 6.7, "r²SCAN": 7.5}, "spread_in_decades": 0.8, "rate_over_that_with_D_for_every_moving_H": 1.9}}, "electrons_in_HSE06": {"gap of 4H-SiC, eV": 3.13, "start": {"iao_charges": {"H283": 0.22, "H284": 0.11, "C4": -0.99, "C14": -0.41, "Si18": 1.16}, "localised orbitals over the valence edge of 4H-SiC": [{"eV": 2.96, "spin": "both", "filling": 0.0, "largest_shares": {"Si18": 0.18, "Si20": 0.05, "Si21": 0.04, "C14": 0.04}}]}, "top": {"iao_charges": {"H283": 0.21, "H284": 0.27, "C4": -0.95, "C14": -0.52, "Si18": 1.08}}, "end": {"iao_charges": {"H283": 0.26, "H284": 0.28, "C4": -0.97, "C14": -0.56, "Si18": 1.08}}}, "ends_in_HSE06": {"start": [{"atom": "H283", "bonds_angstrom": {"C4": 1.093}}, {"atom": "H284", "bonds_angstrom": {"C14": 1.13, "Si18": 1.616}, "bond_angles_degrees": [119.3]}, {"atom": "C4", "bonds_angstrom": {"H283": 1.093, "Si18": 1.806, "Si30": 1.876, "Si21": 1.892}, "bond_angles_degrees": [102.0, 107.5, 109.2, 111.0, 112.0, 114.6]}, {"atom": "C14", "bonds_angstrom": {"H284": 1.13, "O271": 1.39, "Si25": 1.905, "Si28": 1.926}, "bond_angles_degrees": [83.1, 97.1, 115.2, 115.6, 115.9, 121.5]}, {"atom": "Si18", "bonds_angstrom": {"H284": 1.616, "C4": 1.806, "C33": 1.827, "C3": 1.838}, "bond_angles_degrees": [76.2, 104.9, 114.0, 115.0, 117.3, 120.1]}], "end": [{"atom": "H283", "bonds_angstrom": {"C4": 1.111}}, {"atom": "H284", "bonds_angstrom": {"C4": 1.128}}, {"atom": "C4", "bonds_angstrom": {"H283": 1.111, "H284": 1.128, "Si30": 1.907, "Si18": 2.012, "Si21": 2.026}}, {"atom": "C14", "bonds_angstrom": {"O271": 1.445, "Si18": 1.863, "Si28": 1.92, "Si25": 1.92}, "bond_angles_degrees": [100.2, 108.3, 109.6, 110.0, 113.3, 115.2]}, {"atom": "Si18", "bonds_angstrom": {"C33": 1.813, "C14": 1.863, "C3": 1.867, "C4": 2.012}, "bond_angles_degrees": [101.5, 106.6, 108.7, 110.7, 111.8, 116.4]}]}, "near_atoms_in_HSE06_angstrom": {"start": {"H284": [-0.35, -1.08, 0.82], "C4": [1.35, 0.86, -0.02], "C14": [-0.95, -1.44, -0.07], "Si18": [1.23, -0.81, 0.66], "H283": [1.37, 0.8, -1.11], "O271": [-0.37, -1.21, -1.31], "Si30": [0.02, 2.04, 0.57], "Si28": [-2.21, -0.11, 0.51], "C15": [-1.68, 1.56, -0.12], "C33": [0.98, -0.88, 2.47], "C3": [2.15, -2.2, -0.12], "Si59": [-0.35, 0.35, 3.06], "C43": [-2.06, -0.15, 2.39], "Si214": [0.51, -2.2, -2.3], "Si21": [3.08, 1.39, 0.54], "O282": [-0.43, 2.3, -2.45], "Si25": [-1.26, -3.21, 0.57], "O256": [1.94, -2.44, -1.51], "C1": [0.47, 3.74, -0.05], "Si198": [0.49, 3.56, -1.92], "Si51": [2.7, -0.38, 3.07], "Si58": [0.51, -2.63, 3.07], "C40": [-1.2, -3.1, 2.43], "O273": [3.1, -0.15, -2.76], "Si20": [3.95, -1.62, 0.37], "C8": [4.31, 0.17, -0.19], "O251": [1.96, 3.18, -2.46], "C9": [-2.95, -3.6, -0.05], "C11": [3.47, 3.11, -0.06], "Si209": [4.4, 0.49, -2.05], "Si206": [3.46, 3.25, -1.9]}, "top, those over 0.1 Å from the start": {"H284": [0.0, 0.0, 0.0], "C4": [1.26, 0.78, -0.03], "C14": [-0.72, -1.32, -0.04], "Si18": [1.06, -1.0, 0.69], "O271": [-0.57, -1.36, -1.45], "Si25": [-1.19, -3.13, 0.6]}, "end, those over 0.1 Å from the start": {"H284": [0.76, 0.22, -0.91], "C4": [1.27, 0.86, -0.13], "C14": [-0.73, -1.38, -0.01], "Si18": [0.95, -0.96, 0.67], "H283": [1.74, 1.31, -1.02], "O271": [-0.48, -1.24, -1.42], "Si28": [-2.1, -0.14, 0.54]}}, "other_routes_in_r²SCAN": ["Its end relaxed to quite another structure.", "Its end relaxed to quite another structure."], "run_times": ["r²SCAN relaxation in our DFT code (282 atoms): 48 s on 16 vCPUs (AMD EPYC).", "r²SCAN single point with a search for lower states in our DFT code, 5 runs (281 to 283 atoms): 100 to 365 s each on 16 vCPUs (AMD EPYC, Intel Xeon).", "sketches of the reaction's routes from a model of springs: 2 s on 2 vCPUs (AMD EPYC).", "searches for saddles and their ends with a learned potential, and not DFT (283 atoms): 53 s on one shared H100.", "r²SCAN single point in our DFT code, 5 runs (283 atoms): 47 to 76 s each on 16 vCPUs (AMD EPYC 9755, Intel Xeon 6975P-C).", "r²SCAN relaxation of a reaction's end in our DFT code, 11 runs (281 to 283 atoms): 70 to 619 s each on 16 vCPUs (AMD EPYC, AMD EPYC 9755, Intel Xeon).", "search of the reaction's routes with the learned potential PET-MAD (283 atoms): 1,136 s on 16 vCPUs (AMD EPYC).", "r²SCAN elastic band in our DFT code (283 atoms): 638 s on 16 vCPUs (Intel Xeon).", "HSE06 relaxation in our DFT code (282 atoms): 221 s on 16 vCPUs (AMD EPYC).", "HSE06 single point with a search for lower states in our DFT code, 2 runs (281 to 282 atoms): 27 to 29 s each on one H200.", "HSE06 relaxation of a reaction's end in our DFT code, 2 runs (283 atoms): 293 to 407 s each on 16 vCPUs (AMD EPYC, Intel Xeon).", "HSE06 elastic band in our DFT code (283 atoms): 3,298 s on 32 vCPUs (Intel Xeon).", "HSE06 single point with a search for lower states in our DFT code, 3 runs (283 atoms): 30 to 31 s each on one H100.", "HSE06 relaxation of a reaction's end in our DFT code (281 atoms): 21 s on one H200.", "HISS single point with a search for lower states in our DFT code, 3 runs (283 atoms): 44 to 46 s each on one H100.", "HISS single point with a search for lower states in our DFT code, 2 runs (281 to 282 atoms): 43 to 53 s each on one H200.", "r²SCAN displacements of hydrogen in our DFT code, 3 runs (283 atoms): 106 to 253 s each on 16 vCPUs (AMD EPYC, Intel Xeon)."]}